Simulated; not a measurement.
{"formula": "La3Pt4Ge2", "space_group": "C2/m", "property": "electric field gradients and quadrupole couplings", "method": {"name": "r²SCAN", "program": "dft", "known_error": "These runs use's own PAW data, which differ from the ground state's."}, "notes": ["The gradients are for atoms at rest. Vzz is the tensor's principal value of largest size. A coupling is the size of eQVzz/h, for the isotope's tabulated quadrupole moment Q (Stone, IAEA, INDC(NDS)-0833, 2021). A site's number counts its element's sites in the structure's order.", "Spin–orbit coupling is left out, which can move the gradients at and beside Pt. In our tests it moved some heavy elements' by next to nothing, and Bi's in Bi₂Se₃ by over half."], "caution": "Some of these results are doubtful; see the notes after them.", "values": {"sites": {"La1": {"Vzz_1e21_V_per_m2": -9.8, "asymmetry": 0.26, "isotope": "139La", "quadrupole_coupling_size_MHz": 48.8, "highest_NQR_line_MHz": 10.4}, "La2": {"Vzz_1e21_V_per_m2": -9.28, "asymmetry": 0.24, "isotope": "139La", "quadrupole_coupling_size_MHz": 46.2, "highest_NQR_line_MHz": 9.85}, "Pt1": {"Vzz_1e21_V_per_m2": 35.6, "asymmetry": 0.3, "Vzz_axis": "at 90° to its shortest bond (to Ge)"}, "Pt2": {"Vzz_1e21_V_per_m2": 33.2, "asymmetry": 0.53, "Vzz_axis": "at 90° to its shortest bond (to Ge)"}, "Ge": {"Vzz_1e21_V_per_m2": 6.23, "asymmetry": 0.27, "isotope": "73Ge", "quadrupole_coupling_size_MHz": 29.5, "highest_NQR_line_MHz": 4.89}}}, "structure": {"cell": {"a": 11.297, "b": 4.349, "c": 8.686, "beta": 105.08}, "sites": [["La", "2a", 0, 0, 0], ["La", "4i", 0.3337, 0, 0.3279], ["Pt", "4i", 0.0575, 0, 0.3818], ["Pt", "4i", 0.2854, 0, 0.9309], ["Ge", "4i", 0.3908, 0, 0.7144]], "relaxed_in": "r²SCAN", "starting_structure": "a calculated one from the Alexandria database"}, "ground_state": {"method": "r²SCAN", "program": "dft", "energy_above_hull_meV_per_atom": 30, "magnetic_order": "none"}, "notes_on_the_results": {"notes": ["By Löwdin's projections in the DFT code, Pt1's d orbitals hold 8.99 electrons, and dxy + dx²−y² − (dxz + dyz)/2 − dz² is −0.11, with z along the axis of Vzz; Pt2's d orbitals hold 9.03 electrons, and dxy + dx²−y² − (dxz + dyz)/2 − dz² is −0.10, with z along the axis of Vzz. These counts move charge from anions to cations, so they compare only between sites with like neighbours, and to about 0.03 electron. A positive imbalance makes Vzz more positive, but uneven p orbitals, which aren't counted, often outweigh it.", "The gradient at Pt1 and Pt2 is what is left of large parts that cancel.", "At La1, La2 and Ge, a coarser mesh of k-points may change the gradient by up to a quarter, or by 0.04 × 10²¹ V/m² where it is small.", "We haven't compared a gradient at Pt1 and Pt2 with measurement, so the known error doesn't cover it."]}, "run_times": {"this_property": ["r²SCAN single point with electric field gradients (9 atoms, 1,920 k-points): 78 s on 16 vCPUs (Intel Xeon).", "r²SCAN single point with electric field gradients on a coarser k-mesh as a check (9 atoms, 960 k-points): 4.5 min on 4 vCPUs (Intel Xeon).", "r²SCAN single point (9 atoms, 480 k-points): 21 s on 16 vCPUs (AMD EPYC).", "Together these used 45 vCPU-minutes."]}}